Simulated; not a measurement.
{"what": "The passage of one Cr atom through monolayer h-BN with a six-atom hole (one ring) whose 6 rim atoms each carry one H.", "series": ["Metals through monolayer h-BN with a six-atom hole (one ring) whose 6 rim atoms each carry one H (the metal changes)", "Cr through openings in monolayer h-BN (the opening changes)", "Cr through sheets with a six-atom hole (one ring) whose 6 rim atoms each carry one H (the sheet changes)"], "method": "Plane-wave PAW DFT in our DFT code, with a smooth cutoff about 510 eV, Gaussian smearing of 0.01 eV, a dipole correction and a search for lower electronic states at each minimum and top. Structures, and every value that names no other method, are from r²SCAN+rVV10 on Γ alone, at its own lattice constant. The values of HSE06+rVV10, rev-vdW-DF2, RPBE are single points at those structures, and not their own minima or saddles. HSE06's rVV10 has our DFT code's own fitted damping. RPBE has no dispersion. The periodic cell is neutral, with one guest, and the sheet free-standing, with no substrate, metal film or field. Energies are static, with no zero-point or thermal terms, and with collinear spin and no spin–orbit coupling.", "search": "The learned potential PET-MAD-S 1.6 proposed the structures: it dropped the atom on up to ten spots of each face (or of one, where they're alike) and put it at 16 random places in the sheet, all within 3.5 Å of the defect's middle, and relaxed 1 way through, of which 1 had its minima relaxed in DFT. The minima and tops given here were then relaxed in r²SCAN+rVV10, with every atom free and the cell fixed, the tops by a climbing elastic band. The atom was also dropped into the widest channel, and straight over the potential's best landing, in r²SCAN+rVV10 itself. The path is the lowest over all those hops, which may be joined through copies by symmetry. Hops that looked far lower than the highest weren't climbed. No path was tried on which the atom stays behind in place of one of the sheet's, so a lower route may exist.", "lab_check": "The barriers are unchecked, as we found no measured one for a metal's passage through a known opening. Against related measurements, mostly on supported sheets or bulk crystals, r²SCAN+rVV10 missed two of our marks. Taking a top under the free atom's energy plus 0.3 eV as passable, it gave 4 of 5 reported outcomes (3 of them inferred with DFT's help), but not the only one that was blocked, Au at bilayer silica. For K on graphene it gave a binding 46% (0.46 eV) stronger, and a height just over 7% lower, than those on graphite, against marks of 25% and 7%. It met our marks on 6 bond lengths in graphene's holes (1.2% off on average; 4 are EXAFS fits of N-doped carbon powders) and on adatoms' sites and magnetism (5 of 6 right, but not Co's site).", "known_errors": "The search can miss a lower path or minimum. A second one, with other random starts and twice the effort, moved 5 of 58 random cases' barriers by over 0.1 eV: one down by 0.4 eV (53%), and four up by 8 to 14%. Another learned potential led DFT to a barrier over 0.1 eV lower in 2 of 27 (by 4 to 5%), and to such a deeper minimum in 1 of 28 (by 7% of its binding). Cells about twice as large moved 10 barriers by 0.05 eV on average (1.5% of their mean, but 45% of the smallest), and their binding energies by up to 7%, though the cases that depend most on the k-mesh weren't among them. In 4 cases VASP, on the same structures, differed by up to 0.02 eV in the barrier (at most 8%) and up to 0.13 eV in the binding energy (29% of that one).", "definitions": "A minimum counts if the guest has pulled none of the sheet's atoms from its place and lies within 4.3 Å of the defect's axis, or else only where no other was found. A landing is the lowest such one that an atom dropped from that side relaxed into, which can lie within the sheet, or at which the proposed paths stopped at over 0.5 Å from the middle on that side, if the way from there has the same top. A barrier is the path's top over that landing, so it leaves out the energy to get away again afterwards. The binding energy is the free atom's and the empty sheet's, less that of the deepest minimum that counts, which needn't lie on the path. A height is over the sheet's middle plane, as that lies about the atom. The solid metal is antiferromagnetic bcc Cr.", "empty_sheet": {"cell": "B33N33H6", "unstrained_lattice_constant_A": 2.499, "faces_are_alike": true, "widest_straight_channel_radius_to_the_nuclei_A": 1.73, "buckling_A": 0.03, "cell_moment_muB": {"r²SCAN+rVV10": 0.0, "HSE06+rVV10": 0.0, "rev-vdW-DF2": 0.0, "RPBE": 0.0}, "highest_filled_and_lowest_empty_level_from_the_upper_vacuum_eV": {"r²SCAN+rVV10": [-6.09, -1.19], "HSE06+rVV10": [-6.64, -1.07]}, "about": "This is the lowest form that was found from starts near the plain cut. One whose atoms have hopped to other sites could be lower.", "largest_move_as_the_opening_relaxed_A": 0.18}, "free_atom_moment_muB": {"r²SCAN+rVV10": 6.0, "HSE06+rVV10": 6.0, "rev-vdW-DF2": 6.0, "RPBE": 6.0}, "energies": {"barrier_from_above_eV": {"r²SCAN+rVV10": 1.05, "HSE06+rVV10": 1.18, "rev-vdW-DF2": 0.88, "RPBE": 1.01}, "binding_energy_eV": {"r²SCAN+rVV10": 0.32, "HSE06+rVV10": 0.23, "rev-vdW-DF2": 0.3, "RPBE": -0.05}, "top_over_the_free_atom_eV": {"r²SCAN+rVV10": 0.73, "HSE06+rVV10": 0.96, "rev-vdW-DF2": 0.58, "RPBE": 1.06}, "deepest_minimum_over_the_solid_metal_eV": {"r²SCAN+rVV10": 3.42}, "top_over_the_solid_metal_eV": {"r²SCAN+rVV10": 4.48}, "deepest_minimum_over_an_adatom_on_the_perfect_sheet_eV": {"r²SCAN+rVV10": -0.07, "HSE06+rVV10": -0.04, "rev-vdW-DF2": -0.06, "RPBE": -0.09}, "top_over_an_adatom_on_the_perfect_sheet_eV": {"r²SCAN+rVV10": 0.99, "HSE06+rVV10": 1.15, "rev-vdW-DF2": 0.83, "RPBE": 0.92}}, "agreement": {"barrier_from_above": "The 4 functionals span 0.30 eV (29% of r²SCAN+rVV10's value), and agree on the sign.", "binding_energy": "The 4 functionals span 0.37 eV (116% of r²SCAN+rVV10's value), and differ in sign.", "top_over_the_free_atom": "The 4 functionals span 0.48 eV (66% of r²SCAN+rVV10's value), and agree on the sign."}, "rates": {"about": "log₁₀ of the passages a second of an atom at the upper landing, by Arrhenius's law with an assumed, and not calculated, attempt frequency of 10¹³ per second. It leaves out getting away on the far side, and the atom's leaving by easier ways.", "at_100_C": {"r²SCAN+rVV10": -1.2, "HSE06+rVV10": -2.9, "rev-vdW-DF2": 1.1, "RPBE": -0.6, "spread_in_decades": 4.1}, "at_400_C": {"r²SCAN+rVV10": 5.1, "HSE06+rVV10": 4.2, "rev-vdW-DF2": 6.4, "RPBE": 5.4, "spread_in_decades": 2.2}}, "landing_from_above": {"height_A": 2.22, "nearest_neighbours_A": {"H": [2.34], "B": [2.58]}, "guest_hirshfeld_moment_muB": 5.54, "guest_bader_charge_e": 0.18, "largest_move_of_a_sheet_atom_A": 0.21, "cell_moment_muB": {"r²SCAN+rVV10": 6.0, "HSE06+rVV10": 6.0, "rev-vdW-DF2": 6.0, "RPBE": 6.0}, "highest_filled_and_lowest_empty_level_from_the_upper_vacuum_eV": {"r²SCAN+rVV10": [-4.08, -1.82], "HSE06+rVV10": [-4.27, -1.87]}}, "top_of_the_path": {"height_A": 0.39, "nearest_neighbours_A": {"H": [1.81, 1.83], "N": [2.3], "B": [2.47]}, "guest_hirshfeld_moment_muB": 4.72, "guest_bader_charge_e": 0.63, "largest_move_of_a_sheet_atom_A": 1.45, "cell_moment_muB": {"r²SCAN+rVV10": 6.0, "HSE06+rVV10": 6.0, "rev-vdW-DF2": 4.0, "RPBE": 4.0}, "highest_filled_and_lowest_empty_level_from_the_upper_vacuum_eV": {"r²SCAN+rVV10": [-3.23, -2.37], "HSE06+rVV10": [-3.31, -2.05]}, "energy_of_bending_the_sheet_alone_eV": 1.33}, "path": {"about": "From above to below, in r²SCAN+rVV10. Energies count from the landing from above, and the images' include the smearing's entropy.", "steps": [{"minimum_eV": 0.0, "height_A": 2.22, "nearest_neighbours_A": {"H": [2.34], "B": [2.58]}}, {"hop": "climbed", "top_eV": 1.05, "images_height_A": [2.22, 2.08, 1.28, 0.39, -0.44, -1.19, -1.83, -2.06, -2.22], "images_eV": [0.0, 0.01, 0.29, 1.05, 0.81, 0.39, 0.06, 0.01, 0.0], "images_cell_moment_muB": [6.0, 6.0, 6.0, 6.0, 6.0, 6.0, 6.0, 6.0, 6.0]}, {"minimum_eV": 0.0, "height_A": -2.22, "nearest_neighbours_A": {"H": [2.34], "B": [2.58]}}], "crosses_this_far_from_the_axis_A": 0.9}, "structures": {"about": "Cartesian positions in Å, from r²SCAN+rVV10, of the guest and of 24 of the sheet's atoms about its way.", "cell": [[14.996, 0.0, 0.0], [-7.498, 12.987, 0.0], [0.0, 0.0, 14.0]], "empty": ["B -1.25 3.62 0.00", "N 0.00 2.95 0.00", "B 2.51 -2.89 0.01", "N 2.56 -1.48 0.01", "B 2.53 1.46 0.01", "N 3.75 0.73 0.01", "B 1.25 3.62 0.00", "N 2.51 2.89 0.01", "B 3.76 -0.72 0.01", "N -3.75 0.73 -0.01", "B -2.51 -2.89 -0.01", "N -1.25 -3.62 -0.01", "B -3.76 -0.72 -0.01", "N -2.56 -1.48 -0.02", "B -2.53 1.46 -0.01", "N -2.51 2.89 0.00", "B 0.00 -2.92 0.00", "N 1.25 -3.62 0.00", "H 0.00 -1.73 -0.01", "H -1.69 -0.97 -0.02", "H -1.50 0.86 -0.01", "H 0.00 1.95 0.01", "H 1.50 0.86 0.01", "H 1.69 -0.97 0.02"], "landing_from_above": ["Cr 1.37 0.81 2.14", "B -1.25 3.62 -0.05", "N 0.00 2.96 -0.13", "B 2.51 -2.90 -0.05", "N 2.56 -1.48 -0.12", "B 2.53 1.46 -0.08", "N 3.76 0.72 -0.08", "B 1.25 3.62 -0.09", "N 2.50 2.89 -0.08", "B 3.76 -0.73 -0.09", "N -3.75 0.73 0.05", "B -2.51 -2.89 0.08", "N -1.24 -3.61 0.05", "B -3.76 -0.72 0.08", "N -2.55 -1.47 0.11", "B -2.53 1.46 0.02", "N -2.51 2.89 -0.01", "B 0.00 -2.92 0.02", "N 1.25 -3.62 -0.01", "H 0.00 -1.72 0.02", "H -1.68 -0.97 0.13", "H -1.49 0.86 0.02", "H -0.01 1.95 -0.20", "H 1.48 0.86 -0.20", "H 1.69 -0.99 -0.20"], "top_of_the_path": ["Cr 0.07 0.88 0.18", "B -1.26 3.65 -0.43", "N 0.01 3.01 -0.68", "B 2.50 -2.91 0.21", "N 2.55 -1.49 0.19", "B 2.47 1.46 0.11", "N 3.72 0.72 0.08", "B 1.27 3.65 -0.35", "N 2.48 2.89 -0.18", "B 3.75 -0.73 0.15", "N -3.73 0.72 -0.06", "B -2.51 -2.91 0.20", "N -1.25 -3.63 0.24", "B -3.75 -0.73 0.07", "N -2.56 -1.49 0.21", "B -2.51 1.45 -0.24", "N -2.49 2.89 -0.34", "B 0.00 -2.95 0.32", "N 1.25 -3.63 0.23", "H 0.00 -1.75 0.48", "H -1.68 -1.00 0.27", "H -1.54 0.78 -0.68", "H 0.06 2.29 -1.41", "H 1.65 1.08 1.03", "H 1.68 -0.99 0.12"]}, "run_times": ["relaxation with r²SCAN+rVV10 in our DFT code (2 atoms): 4 s on 8 vCPUs (AMD EPYC).", "starting structures, relaxed by the learned potential PET-MAD-S 1.6 (72 atoms): 82 s on 4 vCPUs (AMD EPYC).", "r²SCAN+rVV10 relaxations in our DFT code, with searches for lower electronic states, 12 runs (72 to 73 atoms): 33 to 484 s each on 16 vCPUs (AMD EPYC).", "a search for resting places and paths, by the learned potential PET-MAD-S 1.6 (73 atoms): 932 s on 8 vCPUs (AMD EPYC).", "r²SCAN+rVV10 climbing elastic band in our DFT code, with a search for lower electronic states at its top (73 atoms): 867 s on 16 vCPUs (Intel Xeon).", "single points in our DFT code, with searches for lower electronic states, by r²SCAN+rVV10, rev-vdW-DF2, RPBE, 4 runs (1 to 73 atoms): 37 to 190 s each on 16 vCPUs (AMD EPYC).", "HSE06+rVV10 single point in our DFT code, started from r²SCAN+rVV10's, with searches for lower electronic states, 3 runs (72 to 73 atoms): 22 to 36 s each on one H200.", "single points in our DFT code, with searches for lower electronic states, by r²SCAN+rVV10 (72 atoms): 33 s on 16 vCPUs (AMD EPYC).", "HSE06+rVV10 single point in our DFT code, started from r²SCAN+rVV10's, with searches for lower electronic states (1 atoms): 13 s on one H100.", "r²SCAN+rVV10 relaxation of the solid metal in our DFT code (2 atoms): 12 s on 8 vCPUs (AMD EPYC)."]}